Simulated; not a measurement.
{"formula": "NaLaNiWO6", "space_group": "P2_1/m", "property": "refractive index and optical absorption", "method": {"name": "r²SCAN+U by independent particles, moved to HSE06's gap, without excitons, local fields, phonons or spin–orbit coupling", "program": "dft", "known_error": "We have no test on magnets, and in our tests on 54 other crystals with direct gaps over 1.2 eV, it missed the refractive index measured below the gap by 3% on average."}, "notes": ["In a magnet one shift for all transitions is crude, and those within an ion's own shell, which colour many such crystals, are missing. If p, d or f levels of W form a band edge, spin–orbit coupling mixes them, which can brighten a weak or forbidden transition, though not one that parity forbids, and can shrink the spread between polarisations. r²SCAN+U misplaces the f levels of La, so the transitions from or to them are unreliable.", "Spin–orbit coupling, which is left out, narrows the band gap by an estimated 0.11 eV, and may move the onsets by as much.", "The onsets share the error of HSE06's gap. In our tests on 44 magnetic insulators of 3d metals, HSE06 missed the measured gap, mostly an edge of absorption, by 0.7 eV on average, and was usually too wide.", "The remaining notes are on the crystal's structure and ground state.", "In our tests on oxides of divalent Mn or Ni, the gap in r²SCAN with a U was mostly too narrow, by up to 1.8 eV.", "With spin–orbit coupling a gap in r²SCAN+U is usually too narrow, so it needn't be nearer the real one than the gap without.", "r²SCAN+U can choose the wrong magnetic order, or give one to a crystal that really has none."], "caution": "The crystal's structure or ground state is in some doubt; see the notes after the results.", "values": {"refractive_index_at_long_wavelengths": 2.14, "electronic_permittivity": 4.57, "refractive_index_at_589_nm": 2.2, "refractive_index_at_589_nm_by_polarisation": {"nearly perpendicular to the ab plane": 2.16, "along b": 2.21, "at 8° from a": 2.23}, "birefringence_at_long_wavelengths": 0.064, "birefringence_at_589_nm": 0.071, "abbe_number": 26, "onset_of_direct_absorption_at_1_per_μm_eV": 4.59, "onset_above_band_gap_eV": 0.08, "onset_of_direct_absorption_at_10_per_μm_eV": 4.77, "direct_absorption_at_589_nm_per_μm": 0, "efficiency_of_an_ideal_solar_cell_0.5_μm_thick_by_direct_absorption_percent": 0.0}, "structure": {"cell": {"a": 5.529, "b": 5.503, "c": 7.837, "beta": 90.24}, "sites": [["Na", "2e", 0.2344, 0.25, 0.5], ["La", "2e", 0.2513, 0.25, -0.0014], ["Ni", "2e", 0.7476, 0.25, 0.7471], ["W", "2e", 0.7503, 0.25, 0.2707], ["O", "2e", 0.6661, 0.25, 0.4933], ["O", "2e", 0.8235, 0.25, 0.0069], ["O", "4f", 0.0148, 0.5058, 0.7192], ["O", "4f", 0.4914, 0.51, 0.7998]], "relaxed_in": "r²SCAN+U (U = 2.4 eV on Ni and 3 eV on W)", "starting_structure": "a calculated one from the Open Quantum Materials Database"}, "ground_state": {"method": "r²SCAN+U", "program": "dft", "energy_above_hull_meV_per_atom": 0, "magnetic_order": "antiferromagnetic"}, "notes_on_the_results": {"notes": ["Every transition is moved up by 0.86 eV, which makes the least direct gap 4.52 eV, as in HSE06. That is also its band gap, to within 0.02 eV.", "The transition across r²SCAN+U's least direct gap is weak: its Kane energy 2|p|²/m is 0.10 eV, as a mean over polarisations. That is summed over the 2 transitions within about 0.03 eV of the lowest. The first transition at that point whose mean Kane energy is 1 eV or more lies 0.69 eV higher.", "Some polarisation reaches 1 per μm at 4.53 eV, and at 4.64 eV all of them do, a spread of 0.11 eV. The first polarisation lies at 28° from c and the last at 21° from a, 83° apart.", "Up to 12 eV, the mean ε₂, smoothed, has peaks of 7.2 at 5.9 eV and 4.9 at 9.1 eV.", "The remaining notes are on the crystal's structure and ground state.", "The ground state's band edges weren't searched for again with spin–orbit coupling, so its gap with that may be too wide."]}, "run_times": {"this_property": ["HSE06 single point with band energies (40 atoms, 12 k-points, bands at 8 k-points, spin-polarised): 1.9 min on 16 vCPUs (AMD EPYC).", "r²SCAN+U single point with independent-particle optics, 2 runs (40 atoms, 80 k-points, spin-polarised): 87 s (1 k-point for the optics, 153 empty bands) and 58 min (196 empty bands) on 16 vCPUs (AMD EPYC).", "Together these used 16 vCPU-hours."]}}